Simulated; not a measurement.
{"formula": "Pd4Pt3", "space_group": "C2/m", "property": "plasma frequency and Fermi velocity", "method": {"name": "r²SCAN", "program": "The DFT code and BoltzTraP2 26.3.1", "known_error": "In our tests on 28 metals, its plasma frequencies missed the measured ones by 13% in the median and were mostly too high, most of all in the magnets Fe and FeSn, at 1.7 and 2.6 times the measured."}, "notes": ["BoltzTraP2 interpolated the bands from 4446 irreducible k-points. The sums over the Fermi surface are at 300 K, without spin–orbit coupling. The plasma frequency is Drude's, unscreened. All electrons are taken to have one mean free path λ, which isn't calculated. Correlations that make electrons heavier are left out."], "values": {"plasma_frequency_eV": 5.21, "rms_fermi_velocity_1e5_m_per_s": 3.56, "resistivity_times_mean_free_path_1e-16_ohm_m2": 7.43, "lowest_plasma_frequency_eV": 4.29, "highest_plasma_frequency_eV": 6.47, "resistivity_times_mean_free_path_along_best_axis_1e-16_ohm_m2": 5.49, "resistivity_times_mean_free_path_along_worst_axis_1e-16_ohm_m2": 9.79}, "structure": {"cell": {"a": 13.246, "b": 2.702, "c": 6.748, "beta": 116.73}, "sites": [["Pd", "4i", 0.0763, 0, 0.7042], ["Pd", "4i", 0.3621, 0, 0.595], ["Pt", "2a", 0, 0, 0], ["Pt", "4i", 0.221, 0, 0.1478]], "relaxed_in": "r²SCAN", "starting_structure": "a calculated one from the Alexandria database"}, "ground_state": {"method": "r²SCAN", "program": "dft", "energy_above_hull_meV_per_atom": 78, "magnetic_order": "none"}, "notes_on_the_results": {"notes": ["The plasma frequency is 6.47 eV along b, 4.58 at 5° from the normal to the bc plane and 4.29 at 5° from c, with a root mean square of 5.21. On their own k-mesh, these sums have 1.26 states per eV and atom at the Fermi level.", "The resistivity times λ is 5.49 × 10⁻¹⁶ Ω m² along b, 8.38 at 18° from [101] and 9.79 at 21° from [10−1], with a harmonic mean of 7.43."]}, "run_times": {"this_property": ["r²SCAN single point with band energies, 11 runs (7 atoms, 450 k-points): from 6 s (bands at 205 k-points) to 27 s (bands at 1,111 k-points) on 16 vCPUs, summing to 3.0 min.", "BoltzTraP2, band interpolation and Boltzmann transport, 3 runs (7 atoms, 11 bands): from 11 s (514 irreducible k-points) to 24 s (1,574 irreducible k-points) on 4 vCPUs (AMD EPYC), summing to 47 s.", "BoltzTraP2, band interpolation and Boltzmann transport (7 atoms, 11 bands, 4,446 irreducible k-points): 67 s on 32 vCPUs (AMD EPYC).", "Together these used 86 vCPU-minutes."]}}